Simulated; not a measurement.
{"formula": "Sc4Ni3Zn", "space_group": "P4/mmm", "property": "plasma frequency and Fermi velocity", "method": {"name": "r²SCAN", "program": "The DFT code and BoltzTraP2 26.3.1", "known_error": "In our tests on 28 metals, its plasma frequencies missed the measured ones by 13% in the median and were mostly too high, most of all in the magnets Fe and FeSn, at 1.7 and 2.6 times the measured."}, "notes": ["BoltzTraP2 interpolated the bands from 990 irreducible k-points. The sums over the Fermi surface are at 300 K, without spin–orbit coupling. The plasma frequency is Drude's, unscreened. All electrons are taken to have one mean free path λ, which isn't calculated. Correlations that make electrons heavier are left out."], "values": {"plasma_frequency_eV": 5.31, "rms_fermi_velocity_1e5_m_per_s": 5.05, "resistivity_times_mean_free_path_1e-16_ohm_m2": 8.99, "lowest_plasma_frequency_eV": 5.19, "highest_plasma_frequency_eV": 5.37, "resistivity_times_mean_free_path_along_best_axis_1e-16_ohm_m2": 8.81, "resistivity_times_mean_free_path_along_worst_axis_1e-16_ohm_m2": 9.36}, "structure": {"cell": {"a": 4.491, "c": 6.452}, "sites": [["Sc", "4i", 0, 0.5, 0.2418], ["Ni", "1a", 0, 0, 0], ["Ni", "1b", 0, 0, 0.5], ["Ni", "1c", 0.5, 0.5, 0], ["Zn", "1d", 0.5, 0.5, 0.5]], "relaxed_in": "r²SCAN", "starting_structure": "a calculated one from the Alexandria database"}, "ground_state": {"method": "r²SCAN", "program": "dft", "energy_above_hull_meV_per_atom": 19, "magnetic_order": "none"}, "notes_on_the_results": {"notes": ["The plasma frequency is 5.37 eV in the ab plane and 5.19 along c, with a root mean square of 5.31. On their own k-mesh, these sums have 0.69 states per eV and atom at the Fermi level.", "The resistivity times λ is 8.81 × 10⁻¹⁶ Ω m² in the ab plane and 9.36 along c, with a harmonic mean of 8.99."]}, "run_times": {"this_property": ["r²SCAN single point with band energies, 2 runs (8 atoms, 360 k-points): 13 s (bands at 72 k-points) and 16 s (bands at 165 k-points) on 4 vCPUs (AMD EPYC).", "r²SCAN single point with band energies, 5 runs (8 atoms, 360 k-points): from 9 s (bands at 390 k-points) to 20 s (bands at 990 k-points) on 16 vCPUs (AMD EPYC), summing to 61 s.", "BoltzTraP2, band interpolation and Boltzmann transport, 4 runs (8 atoms, 6 bands): from 5 s (72 irreducible k-points) to 10 s (990 irreducible k-points) on 4 vCPUs (AMD EPYC), summing to 27 s.", "Together these used 20 vCPU-minutes."]}}